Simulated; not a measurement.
{"formula": "K3CmBr6", "space_group": "P2_1/c", "property": "electric field gradients and quadrupole couplings", "method": {"name": "r²SCAN+rVV10", "program": "dft", "known_error": "In our tests on 74 crystals, none a known magnet or with a U, 83 quadrupole couplings lay typically 10% from the measured ones, but small ones can be far off, and in four salts with nearly degenerate d orbitals Fe's Mössbauer splittings were mostly 1.6 to 3 times too large."}, "notes": ["The gradients are for atoms at rest. Vzz is the tensor's principal value of largest size. A coupling is the size of eQVzz/h, for the isotope's tabulated quadrupole moment Q (Stone, IAEA, INDC(NDS)-0833, 2021). A site's number counts its element's sites in the structure's order.", "Spin–orbit coupling is left out, which can move the gradients at and beside Cm. In our tests it moved some heavy elements' by next to nothing, and Bi's in Bi₂Se₃ by over half.", "The gradients are those of the magnetic state, whose order, uneven filling of the orbitals or slight distortion can give a site a gradient or an asymmetry that the structure's symmetry forbids. Where it makes a site's atoms differ, the largest is given. An NQR line leaves out the hyperfine field of that order, which would split it.", "The remaining notes are on the crystal's structure and ground state.", "Nearly all the compounds of Cm from which the hull is built are copies of like elements' compounds, so a missing competing phase is likelier than usual.", "The gap of a halide in r²SCAN+rVV10 is typically 25 to 35% too narrow, by our tests.", "With spin–orbit coupling a gap in r²SCAN+rVV10 is usually too narrow, so it needn't be nearer the real one than the gap without.", "r²SCAN+rVV10 can choose the wrong magnetic order, or give one to a crystal that really has none."], "caution": "Some of these results are doubtful; see the notes after them.", "values": {"sites": {"K1": {"Vzz_1e21_V_per_m2": 0.59, "asymmetry": 0.47, "isotope": "39K", "quadrupole_coupling_size_MHz": 0.865, "highest_NQR_line_MHz": 0.448}, "K2": {"Vzz_1e21_V_per_m2": 0.95, "asymmetry": 0.98, "isotope": "39K", "quadrupole_coupling_size_MHz": 1.39, "highest_NQR_line_MHz": 0.797}, "Cm": {"Vzz_1e21_V_per_m2": null}, "Br1": {"Vzz_1e21_V_per_m2": 6.29, "asymmetry": 0.32, "Vzz_axis": "towards a neighbouring Cm", "isotope": "79Br", "quadrupole_coupling_size_MHz": 46.9, "highest_NQR_line_MHz": 23.9}, "Br2": {"Vzz_1e21_V_per_m2": 8.65, "asymmetry": 0.48, "Vzz_axis": "towards a neighbouring Cm", "isotope": "79Br", "quadrupole_coupling_size_MHz": 64.6, "highest_NQR_line_MHz": 33.5}, "Br3": {"Vzz_1e21_V_per_m2": 6.75, "asymmetry": 0.61, "Vzz_axis": "towards a neighbouring Cm", "isotope": "79Br", "quadrupole_coupling_size_MHz": 50.4, "highest_NQR_line_MHz": 26.7}}}, "structure": {"cell": {"a": 7.57, "b": 8.396, "c": 13.164, "beta": 122.65}, "sites": [["K", "2a", 0, 0, 0], ["K", "4e", 0.205, 0.0943, 0.7447], ["Cm", "2d", 0.5, 0, 0.5], ["Br", "4e", 0.1308, 0.1712, 0.4403], ["Br", "4e", 0.2669, 0.7084, 0.4239], ["Br", "4e", 0.4071, 0.057, 0.2624]], "relaxed_in": "r²SCAN+rVV10", "starting_structure": "a guess, made by putting other elements into another crystal's structure, with its cell estimated from like compounds, by learned potentials and a fit to DFT's volumes"}, "ground_state": {"method": "r²SCAN+rVV10", "program": "dft", "energy_above_hull_meV_per_atom": 31, "magnetic_order": "ferromagnetic", "kind_of_order_is_decided_in_this_method": false}, "notes_on_the_results": {"notes": ["In 10²¹ V/m², Vzz comes out as +3.7 (asymmetry 0.60) at Cm. That isn't given as a value, since the f shell may be partly filled, and this calculation can't be relied on for which of its orbitals are filled.", "By Löwdin's projections, Br1's p orbital along the axis of Vzz holds 1.80 electrons, and the two across it 1.89 each on average; Br2's p orbital along the axis of Vzz holds 1.79 electrons, and the two across it 1.89 each on average; Br3's p orbital along the axis of Vzz holds 1.79 electrons, and the two across it 1.89 each on average. These counts move charge from anions to cations, so they compare only between sites with like neighbours, and to about 0.03 electron. In our tests an imbalance of under 0.2 electron followed the gradient poorly.", "Where the asymmetry is near 1, Vzz's sign and axis say little.", "The remaining notes are on the crystal's structure and ground state.", "The magnetic order is undecided, since the lowest states are too close to rank with confidence. The spins lie 7.6 Å or more apart and hardly couple, so they would be paramagnetic at all but the lowest temperatures.", "The gap depends on the order: in r²SCAN+rVV10 and on the same k-points, another state, with opposed spins and no net moment, has a gap that is 0.12 eV wider."]}, "run_times": {"this_property": ["r²SCAN+rVV10 single point with electric field gradients (20 atoms, 60 k-points, spin-polarised): 93 s on 16 vCPUs (Intel Xeon).", "r²SCAN+rVV10 single point (20 atoms, 60 k-points, spin-polarised): 71 s on 16 vCPUs (Intel Xeon).", "Together these used 44 vCPU-minutes."]}}